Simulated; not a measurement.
{"formula": "RbAcVS4", "space_group": "P2_1/m", "property": "band gap", "method": {"name": "HSE06, without phonons or spin–orbit coupling, but for the values that name the coupling", "program": "dft", "known_error": "In our tests on 44 magnetic insulators of 3d metals, HSE06 missed the measured gap, mostly an edge of absorption, by 0.7 eV on average, and was usually too wide."}, "notes": ["Whether the gap is direct is judged in the zone of the magnetic cell, which is twice as large as the crystal's primitive cell and folds its bands.", "HSE06 can open a false gap in a magnetic chalcogenide, pnictide or intermetallic compound of V, Cr, Fe, Co or Ni that is really a metal, or make a real gap far too wide: in one of our tests three times the measured one.", "That is with the moments along c, and is only an estimate, since a magnet's band edges may be other states in the two methods.", "The remaining notes are on the crystal's structure and ground state.", "r²SCAN+rVV10 can choose the wrong magnetic order, or give one to a crystal that really has none."], "caution": "The crystal's structure or ground state is in some doubt; see the notes after the results.", "structure": {"cell": {"a": 6.892, "b": 6.702, "c": 8.973, "beta": 107.87}, "sites": [["Rb", "2e", 0.2278, 0.25, 0.4356], ["Ac", "2e", 0.2668, 0.25, 0.9481], ["V", "2e", 0.7165, 0.25, 0.8146], ["S", "2e", 0.8902, 0.25, 0.0654], ["S", "2e", 0.8995, 0.25, 0.6554], ["S", "4f", 0.5009, 0.0016, 0.2241]], "relaxed_in": "r²SCAN+rVV10", "starting_structure": "a calculated one from the Alexandria database"}, "values": {"band_gap_eV": 1.89, "gap_type": "indirect, but nearly direct", "least_direct_gap_eV": 1.9, "band_gap_with_spin_orbit_eV": 1.89, "sizes_of_the_largest_moments_within_atomic_spheres_μB": {"V": 0.88}}, "ground_state": {"method": "r²SCAN+rVV10", "program": "dft", "energy_above_hull_meV_per_atom": 53, "band_gap_eV": 0.28, "band_gap_with_spin_orbit_eV": 0.28, "magnetic_order": "antiferromagnetic"}, "notes_on_the_results": {"notes": ["Spin–orbit coupling doesn't change the gap in r²SCAN+rVV10 on this structure, and so is taken not to change HSE06's.", "The coupling changes the ground state's gap by at most a third, and on average narrows its direct gaps by under a third of the least one, so the bands are taken not to be inverted by it.", "The remaining notes are on the crystal's structure and ground state.", "The ground state's band edges weren't searched for again with spin–orbit coupling, so its gap with that may be too wide.", "Calculated moments can open a gap as narrow as this crystal's in one that is really a metal, as r²SCAN's do in TaSe₂, though a real gap may also be wider."]}, "run_times": {"this_property": ["HSE06 single point with band energies, 2 runs (28 atoms, 6 k-points, spin-polarised): 1.9 min (bands at 3 k-points) and 4.0 min (bands at 8 k-points) on 32 vCPUs (Intel Xeon)."]}}